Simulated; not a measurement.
{"formula": "La2Ga3Ge", "space_group": "P-6m2", "property": "optical response and colour of a metal", "method": {"name": "r²SCAN", "program": "dft", "known_error": "In our tests on 21 metals, its reflectance near 633 nm missed the measured one by 4 percentage points in the median, but by 19 to 28 in copper, TiN and AuAl₂, and in an earlier test by 38 in VN."}, "notes": ["The spectrum is that of independent particles, without local fields or spin–orbit coupling. The free electrons' damping isn't calculated, but taken as 0.1 eV. The transitions between bands are smeared by 0.1 eV, and their lifetimes, which would smooth peaks and dips, are left out.", "A reflectance is a flat surface's at normal incidence, and the colour is that of its mirror reflection in daylight. They and ε are means over polarisations. The film is free-standing and has that mean ε, and the sunlight is AM1.5G. The sphere is far smaller than the wavelength, and a value for a range is a mean over photon energy.", "r²SCAN misplaces the f levels of La, so the transitions from or to them are unreliable.", "The lowest plasmon is taken as the first energy at which ε₁ rises through zero with an ε₂ under 2, or under 5 if that zero is sharp. The strongest peak of energy loss can lie far higher. Over 8 eV ε₁ often grazes zero, so the plasmon can be many eV wide, and another zero could have counted. Its energy hasn't been tested against measurement."], "structure": {"cell": {"a": 4.273, "c": 8.933}, "sites": [["La", "2g", 0, 0, 0.2494], ["Ga", "1c", "1/3", "2/3", 0], ["Ga", "1d", "1/3", "2/3", 0.5], ["Ga", "1e", "2/3", "1/3", 0], ["Ge", "1f", "2/3", "1/3", 0.5]], "relaxed_in": "r²SCAN", "starting_structure": "a calculated one, made by putting other elements into a structure from the Materials Project or the Crystallography Open Database and relaxing it with the learned potential PET-OMat"}, "values": {"unscreened_plasma_energy_of_free_electrons_eV": 4.01, "least_unscreened_plasma_energy_over_polarisations_eV": 3.16, "polarisation_of_plasmon_and_onset": "across c", "lowest_plasmon_eV": 13.28, "interband_onset_eV": null, "reflectance_percent": {"450 nm": 48, "550 nm": 48, "633 nm": 52, "650 nm": 52}, "permittivity_at_633_nm": {"ε1": 2.0, "ε2": 18}, "interband_ε2": {"0.5 eV": 3.8, "0.75 eV": 4.5, "1 eV": 14, "1.25 eV": 29, "1.5 eV": 30, "2 eV": 18, "3 eV": 14, "5 eV": 8.8}, "colour_CIELAB": {"L*": 75, "a*": 3, "b*": 1, "C*": 4}, "sunlight_absorbed_by_an_opaque_piece_percent": 48, "daylight_through_a_10_nm_film_percent": 27, "width_of_hyperbolic_range_eV": 0.0, "absorption_of_a_small_sphere_in_water_um2_per_um3": {"400 to 700 nm": 15, "700 to 1350 nm": 4.3}, "mean_interband_ε2_from_800_to_2500_nm": 17}, "ground_state": {"method": "r²SCAN", "program": "dft", "energy_above_hull_meV_per_atom": 15, "magnetic_order": "none"}, "notes_on_the_results": {"notes": ["The free electrons' plasma energy is 4.01 eV (4.4 across c and 3.2 along c). The plasmon is given for light polarised across c, where the crystal conducts best. That polarisation's ε₁ first rises through zero at 0.76 eV, but with an ε₂ of 10 that is too damped to count as a plasmon. The lowest zero that is sharp, or has little loss, is the plasmon at 13.28 eV.", "Up to 8 eV, the mean ε₂ of the transitions between bands has a local peak of 34 at 1.4 eV. For light polarised across c, the ε₂ of the transitions between bands is already over 1 at 0.3 eV, the lowest energy that is looked at, so no onset is given. A clear window, in which it stays under 1 just above the plasmon, is looked for only where the plasmon lies under 5 eV.", "At 633 nm, by axis, ε is 4.9 + 20i across c and −4.0 + 16i along c. Depending on the polarisation, it reflects 50% across c and 55% along c, a contrast of 5 points.", "The absorption of a small sphere of it in water has no strong, clear peak between 0.5 and 5 eV, but rises to 59 μm² per μm³ by 5 eV. The sphere's plasmon needs ε₁ near −3.5 and a small ε₂.", "From 2.66 eV to 5.14 eV, ε₁ is negative for one polarisation and positive for another, and that is the widest of several such stretches. But to count as hyperbolic it has to be larger in size than ε₂ in both, and no such range is 0.05 eV wide. Within that stretch it comes nearest at 4.56 eV, where ε is −3.7 + 9.5i across c and 2.4 + 8.7i along c.", "The remaining notes are on the crystal's structure and ground state.", "The crystal lies 15 meV per atom above another structure of this formula, one from Alexandria in space group Pmm2."]}, "run_times": {"this_property": ["r²SCAN single point with independent-particle optics (6 atoms, 500 k-points, 102 bands, k·p interpolation between the k-points): 62 s on 4 vCPUs (AMD EPYC)."]}}